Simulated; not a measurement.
{"formula": "Cs2B12H12", "space_group": "Fm-3", "property": "band gap", "method": {"name": "HSE06, without phonons or spin–orbit coupling, but for the values that name the coupling", "program": "dft"}, "notes": ["Coordinates of k are in the reciprocal axes of the conventional cell."], "values": {"band_gap_eV": 6.47, "gap_type": "direct", "valence_top_at": "Γ", "conduction_bottom_at": "Γ", "least_direct_gap_eV": 6.47, "band_gap_with_spin_orbit_eV": 6.47}, "structure": {"cell": {"a": 11.272}, "sites": [["Cs", "8c", 0.25, 0.25, 0.25], ["B", "48h", 0, 0.0787, 0.1275], ["H", "48h", 0, 0.1338, 0.2184]], "relaxed_in": "r²SCAN", "starting_structure": "a measured one from the Crystallography Open Database"}, "ground_state": {"method": "r²SCAN", "program": "dft", "energy_above_hull_meV_per_atom": 0, "band_gap_eV": 5.92, "magnetic_order": "none"}, "notes_on_the_results": {"notes": ["The valence bands are as high at a point near k = (0.33, 0.22, 0), to within 0.01 eV.", "Spin–orbit coupling doesn't change the gap in r²SCAN on this structure, and so is taken not to change HSE06's."], "on_the_method": {"known_error": "In our tests on 19 crystals other than halides to which it gave over 6 eV, HSE06 missed the measured gap, mostly an edge of absorption, by 0.65 eV on average, and was usually too narrow."}}, "run_times": {"this_property": ["HSE06 single point with band energies (26 atoms, 16 k-points, bands at 3 k-points): 12 s on 16 vCPUs (AMD EPYC).", "r²SCAN+SOC single point with band energies (26 atoms, 3×3×3 k-mesh, with a search for the band edges over many further k-points): 8 s on 16 vCPUs (AMD EPYC).", "Together these used 5.3 vCPU-minutes.", "Of these, the runs added for a study of the band edges with spin–orbit coupling (methods run: r²SCAN+SOC) used 2.1 vCPU-minutes.", "A calculation may also rest on runs that weren't added for it."]}}